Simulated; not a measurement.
{"formula": "Cs3Mn2O4", "space_group": "P2_1/c", "property": "a calculation that gave no result", "of": {"calculation": "magnetocrystalline anisotropy", "settings": {"functional": "r2SCAN", "self-consistent": false}}, "method": {"name": "magnetocrystalline anisotropy, for the crystal as relaxed in r²SCAN+U (U = 1.7 eV on Mn)", "program": "dft"}, "notes": ["The remaining notes are on the crystal's structure and ground state.", "In our tests on oxides, the gap in r²SCAN with a U missed measured ones by 0.5 eV on average, and was about as often too wide as too narrow.", "r²SCAN+U can choose the wrong magnetic order, or give one to a crystal that really has none."], "caution": "The crystal's structure or ground state is in some doubt; see the notes after the results.", "structure": {"cell": {"a": 12.795, "b": 10.864, "c": 12.758, "beta": 118.77}, "sites": [["Cs", "4e", 0.0069, 0.141, 0.1044], ["Cs", "4e", 0.0914, 0.021, 0.6743], ["Cs", "4e", 0.1363, 0.6724, 0.729], ["Cs", "4e", 0.3416, 0.1603, 0.2673], ["Cs", "4e", 0.4376, 0.0018, 0.8297], ["Cs", "4e", 0.4765, 0.6627, 0.8929], ["Mn", "4e", 0.2007, 0.2424, 0.4508], ["Mn", "4e", 0.2452, 0.5066, 0.0043], ["Mn", "4e", 0.2579, 0.0077, 0.9855], ["Mn", "4e", 0.2979, 0.7432, 0.5444], ["O", "4e", 0.1217, 0.1014, 0.961], ["O", "4e", 0.1474, 0.6453, 0.9777], ["O", "4e", 0.1507, 0.0817, 0.3593], ["O", "4e", 0.2838, 0.6284, 0.4079], ["O", "4e", 0.2883, 0.1355, 0.6016], ["O", "4e", 0.289, 0.5861, 0.6247], ["O", "4e", 0.3223, 0.1406, 0.9391], ["O", "4e", 0.3915, 0.5976, 0.0782]], "relaxed_in": "r²SCAN+U (U = 1.7 eV on Mn)", "starting_structure": "a measured one from the Crystallography Open Database"}, "ground_state": {"method": "r²SCAN+U", "program": "dft", "energy_above_hull_meV_per_atom": 0, "magnetic_order": "antiferromagnetic", "kind_of_order_is_decided_in_this_method": false}, "notes_on_the_results": {"notes": ["The anisotropy is not settled, since the spins' response to spin–orbit coupling comes out unstable. An unstable response may be the method's fault, or the calculated collinear order may be no minimum.", "The remaining notes are on the crystal's structure and ground state.", "The magnetic order is undecided, since the lowest states are too close to rank with confidence.", "The gap depends on the order: in r²SCAN+U and on the same k-points, another state, with a net moment of 0.5 μB per formula unit, has a gap that is 0.06 eV narrower."]}, "run_times": {"this_calculation": ["r²SCAN single point with force-theorem magnetic anisotropy, stopped by an error, 2 runs (72 atoms, 8 k-points, spin-polarised): 29 min each on 16 vCPUs (Intel Xeon).", "r²SCAN single point with force-theorem magnetic anisotropy, stopped by an error (72 atoms, 8 k-points, spin-polarised): 22 min on 32 vCPUs (Intel Xeon).", "Together these used 28 vCPU-hours."]}}